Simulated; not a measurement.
{"formula": "La6NiTe2", "space_group": "P-62m", "property": "orbital make-up of the electronic states", "method": {"name": "r²SCAN+rVV10, with Löwdin's projections of the states", "program": "our DFT code", "known_error": "In our tests on 61 crystals, our DFT code and VASP agreed within 0.05 eV on a centre and 1 point on a share nine times in ten, but another choice of orbitals often changes a share by 10 to 60% of itself, and typically moves a centre by 0.1 eV, or by 0.3 for an early metal's d and 0.7 for a metal's p."}, "notes": ["Our DFT code projects the states on free atoms' orbitals, made orthogonal by Löwdin's method, and our own script averages over energy, so counts and shares are approximate.", "A shell's centre is the mean energy of the middle 80% of its filled states, over all its element's atoms, and its marks are the means around their 10% and 90% points. Its count includes its share of the bonds, so a formally empty shell has one too.", "Energies are from the Fermi level, and states are counted down to −12 eV, or −17 for La 5d, Te 5s and Te 5p. A shell may have gaps between its marks, so its centre is a mean and needn't be a level. Weight in a distant band can pull a mark far out, and the centre too.", "Densities of states are of both spins, and are converged to about 5%, except beside narrow peaks and in dips. Those at the Fermi level are averaged over about 0.1 eV, so beside a steep edge they take in its tail.", "The rest of the states lies in shells that aren't named, such as most elements' outer s, or in no orbital, as between the atoms. Most metals' empty p shells aren't projected on, so their neighbours' counts and shares take in part of that weight.", "The d shell of La is wide enough to take in part of the neighbours' states, so its weight in the filled states and at the Fermi level can be too high.", "The f shell of La is empty in the free atom, so its count is mixed in from other states, and its weight in the filled states and at the Fermi level depends much on the projection.", "These states are calculated without spin–orbit coupling, which would split Te 5p."], "caution": "The crystal's structure or ground state is in some doubt; see the notes after the results.", "structure": {"cell": {"a": 8.797, "c": 4.06}, "sites": [["La", "3f", 0.4205, 0, 0], ["La", "3g", 0.7631, 0, 0.5], ["Ni", "1a", 0, 0, 0], ["Te", "2d", "1/3", "2/3", 0.5]], "relaxed_in": "r²SCAN+rVV10", "starting_structure": "a calculated one from the Alexandria database"}, "values": {"filled_shells": {"La 5d": {"electrons_per_atom": 2.3, "centre_eV": -1.6, "lower_mark_eV": -5.0, "upper_mark_eV": -0.3}, "La 4f": {"electrons_per_atom": 0.1, "centre_eV": -1.31, "lower_mark_eV": -3.8, "upper_mark_eV": -0.1}, "Ni 3d": {"electrons_per_atom": 8.8, "centre_eV": -2.01, "lower_mark_eV": -2.3, "upper_mark_eV": -1.5}, "Te 5s": {"electrons_per_atom": 1.6, "centre_eV": -12.08, "lower_mark_eV": -12.3, "upper_mark_eV": -11.7}, "Te 5p": {"electrons_per_atom": 4.2, "centre_eV": -3.97, "lower_mark_eV": -4.7, "upper_mark_eV": -2.7}}, "states_at_the_fermi_level_per_eV_per_atom": 0.97, "mean_states_per_eV_per_atom_in_ranges_from_the_fermi_level": {"−1.5 to 0 eV": 0.87, "−0.3 to 0 eV": 0.76, "0 to 0.3 eV": 0.98, "0 to 1.5 eV": 1.19}, "shares_at_the_fermi_level_percent": {"La 5d": 72, "La 4f": 8, "Ni 3d": 4, "Te 5p": 2, "the rest": 13}, "states_at_the_fermi_level_per_eV_per_atom_of_its_element": {"La 5d": 1.04, "La 4f": 0.12, "Ni 3d": 0.39, "Te 5s": 0.016, "Te 5p": 0.087}}, "ground_state": {"method": "r²SCAN+rVV10", "program": "our DFT code", "energy_above_hull_meV_per_atom": 16, "magnetic_order": "ferromagnetic"}, "notes_on_the_results": {"notes": ["Within 1.5 eV of the Fermi level the density of states, per eV and atom and averaged over about 0.1 eV, is highest (1.89) at the upper end of that range. Within 1.5 eV of the Fermi level it is lowest (0.25) at the lower end of that range.", "The remaining notes are on the crystal's structure and ground state.", "DFT often gives a metal weak moments that the real one lacks, so this one's may not be real.", "In its magnetic order, a distortion shifts atoms by up to 0.03 Å, which is averaged out in the structure that is given."]}, "run_times": {"this_property": ["Our DFT code, r²SCAN+rVV10 single point with density of states (9 atoms, 225 k-points, 1,296-point k-mesh for the density of states, spin-polarised): 9.4 min on 16 vCPUs (AMD EPYC)."]}}